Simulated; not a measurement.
{"title": "A matched pair for the selective deposition of Mo: MoCl₅, with aniline as the inhibitor, on Mo(110) and on H-terminated SiC", "precursor": "MoCl₅ [molybdenum pentachloride]", "inhibitor": "aniline", "co-reactant": "H₂ [hydrogen]", "series": ["Selective deposition: MoCl₅ [molybdenum pentachloride], after aniline, on two surfaces. The first is bare Mo(110), and the second is each member in turn"], "method": "Plane-wave PAW DFT, on periodic slabs. Learned potentials quenched any glass and proposed the poses and paths, and r²SCAN+rVV10 refined the lowest, so it gives the structures, bond lengths and charges. The other functionals' energies are single points on those structures, with hybrids only where the slab has a gap. A lower pose or path may exist, and only a few sorts of first reaction were searched. On a layer those were up to three sorts at what is left of the surface, and one attack on the inhibitor.", "known_errors": "Such calculations failed our test of whether they predict a measured selectivity. A kinetic rule, which we fixed beforehand, turned their energies into a call of growth on one surface, on the other, or with no selectivity. It was right for 22 of 50 published cases (44%), where always saying “no selectivity” is right for 25. Of the 25 selective cases it got 6 and had 3 backwards, and it called 9 of the other 25 selective. Where all the functionals agreed it was right for 19 of 38. On 24 further cases it got 11, as does that same guess. This tests the slabs, the energies and that rule together, and says nothing of any one energy's accuracy. The simpler comparisons of rates that are given here weren't tested themselves, and neither they nor the methods' agreement should be read as a forecast of whether or where a film grows. Each surface is one small, ideal patch, which is taken to stay as it is. A rate is that of the most reactive site that was found, however scarce, so a face with few such sites can seem as reactive as one with many. Steps, grain boundaries, dirt, later reactions, the precursor's decomposition in the gas and the growth of nuclei are left out, so a ratio of first steps' rates isn't a film's selectivity. This method's transition states missed our check against measurements: r²SCAN+rVV10 put 18 of 19, mostly of small molecules on silicon and metals, lower against the gas than experiments do, and was off by 0.38 eV on average (76% of their mean size, or 3.7 decades in a rate at 250 °C), and rev-vdW-DF2 by 0.30 eV (59%). A second check judged r²SCAN+rVV10's mean errors by pass marks that we fixed beforehand. Its measurements are mostly of small molecules, and its desorptions mostly of weakly bound ones, near 200 K. The 55 free-energy barriers to desorption from metals were 22% off, mostly too high, which passes, but is no better than guessing one value for all (rev-vdW-DF2 was 30% off, mostly too low, and misses). Without Au and Ag r²SCAN+rVV10's error is 32%, which would miss. The 31 on bare oxides and graphite were 18% off, which passes (rev-vdW-DF2 was 29% off, and misses). The 20 prefactors of desorption were 1.5 decades off, mostly too high, which only just passes, but is no better than guessing one value for all. The 16 free-energy barriers to a first reaction on metals were 26% off, mostly too low, which misses (rev-vdW-DF2 was 26% off, mostly too low, and misses). The 14 free-energy barriers to a layer's decomposition on metals were 51% off, mostly too high, which misses, and is no better than guessing one value for all (rev-vdW-DF2 was 50% off, and misses). The worst was four times too high, in a perfect layer that left its fragments no free site, and 3 more layers gave no value. The 10 chances that a precursor reacts at a collision were 4.2 decades off, too high in 8, which misses, and is no better than guessing one value for all (rev-vdW-DF2 was 4.0 decades off, too high in 8, and misses). About half of those references are our estimates from the dose that saturates a face, whereas the calculation is for its best site. The 12 chances that H₂ or CH₄ reacts at a collision with a metal were 1.6 decades off, too high in 12, which passes (rev-vdW-DF2 was 1.0 decades off, too high in 10, and passes). The 43 full layers' densities were 27% off, which misses. On metals the outcome was right for 42 of 43 molecules that react on heating, and 18 of 27 that leave whole, which misses. Another 5 of its slowest cases hadn't ended. No rate was checked for a precursor of Mo, Ru or Hf, on a native oxide, or for any precursor on a layer.", "definitions": "Energies are electronic ones, in eV, with no zero-point term. A binding energy, a top and a reaction energy count from the surface and the molecule apart, and are negative where they lie lower. A reaction's top is its highest saddle, or what stands in for one, and its products may lie higher still. Its barrier is that top above the whole molecule's bound state, as it's given. No barrier was searched between that state and the gas or a path's start, so the desorption barrier is taken as the binding's size. A reaction's values are those of the site where its path was followed, and its product may lie lower at another. A table of the fastest reaction's rates takes each method's own fastest at each temperature. But on a layer each reaction's way in from the gas was followed too, and gives the top where it's the harder step. A layer's loss counts from the intact layer, with any co-reactant apart. It's that of one of the better-held molecules, so a weaker one may go sooner, and the last ones later. A method that has no value for it is given r²SCAN+rVV10's in the fates. Those and the uptakes are a freshly dosed layer's, before any co-reactant. A star marks what is bound to the surface, and ·H a molecule or ligand that has taken up a hydrogen.", "rates": {"about": "Rates are by transition-state theory, from each named method's energies on r²SCAN+rVV10's structures, with a value for each temperature. The spread is the range of the methods' logarithms. rev-vdW-DF2 and optB88-vdW are close kin, so their agreement shows little. Gases are ideal, with their translation, rigid rotation, symmetry number and spin. Calculated vibrations are r²SCAN+rVV10's harmonic ones, of the whole molecule and of the surface's light atoms that it engages. A small imaginary one counts as real, and any under 50 cm⁻¹ is raised to that. Vibrations from the clean face are r²SCAN+rVV10's harmonic ones for the same sort of state without the inhibitor, so they leave out any entropy that crowding takes. Estimated vibrations come from a rule of ours, which turns a gas's rigid motions into soft vibrations and is fitted to calculated ones, so their prefactors are only typical ones. On 919 calculated states, most of them outside that fit, it misses the free energy's thermal part by 12% on average (about 13-fold in a rate at 280 °C), and by far more with bulky ligands, so it's shifted to match a like calculated state where there is one. Every site is taken to cover 0.2 nm², to match the calculated one, to ignore its neighbours and to trap each molecule that strikes it while it's empty. Desorption follows from that by detailed balance. “At once” marks a constant over kT/h, about 10¹³ s⁻¹, where this theory fails and no spread is given. A reaction's rate is how fast an unreacted site is converted for good, if that were its only reaction. A product can fall back until its by-product leaves, or until a further step uses it up, which is assumed to take a second. Only the time that a site spends unreacted is counted, so a rate can exceed that step's. A reaction with no barrier, whose product lies below the bound molecule, is taken straight from the gas, with no wait as that molecule, so its rate is an upper limit. A layer's group that leaves as a molecule counts as lost only once it's in the gas. An H atom that splits off an arriving molecule on a metal is assumed not to return. The rate includes the wait for a molecule, so it can't exceed the collisions, and methods that all reach that limit may still differ on the barrier. Tunnelling, other conformers and a weakly bound molecule's free gliding are left out, so the spread isn't the whole error. These are single steps on an ideal face, and not rates of growth.", "celsius": [250, 400, 550], "pressures_Pa": {"precursor": 10, "inhibitor": 100, "co-reactant": 100}}, "surfaces": {"Mo(110)": {"is": "bare Mo(110)", "work_function_eV": {"r²SCAN+rVV10": 4.74}}, "H-terminated SiC": {"is": "4H-SiC(0001), with one H on each top Si atom", "note": "It ends on a hexagonally stacked bilayer, which is one of this polytype's two sorts of terrace.", "slab's_band_edges_from_the_vacuum_eV": {"r²SCAN+rVV10": {"highest_filled": -6.14, "lowest_empty": -3.3}, "HSE06-D3(BJ)": {"highest_filled": -6.51, "lowest_empty": -3.08}}}}, "precursor_on_the_clean_surfaces": {"Mo(110)": {"cell": "1.12 nm², 64 atoms before the gas, 3×3 k-points and 510 eV", "doubts": ["Some of these results are doubtful; see the notes after them."], "whole_molecule": {"held_by": "4 bonds between its Mo and the face's Mo and 8 bonds between its Cl and the face's Mo", "shortest_distances_Å": {"its Mo to the face's Mo": 2.58, "its Cl to the face's Mo": 2.41}, "its_most_stretched_bond": "Mo–Cl, by 16%", "bader_charge_of_the_bound_molecule_e": -1.8, "binding_energy_eV": {"r²SCAN+rVV10": -6.78, "rev-vdW-DF2": -6.31, "optB88-vdW": -6.23, "spread": "0.55 eV (8%)"}, "vibrations": "calculated", "desorption": {"log10_prefactor_per_second_at_400_C": 17.4, "log10_rate_constant_per_second": {"r²SCAN+rVV10": [-46.6, -32.3, -23.3], "rev-vdW-DF2": [-42.0, -28.8, -20.4], "optB88-vdW": [-41.3, -28.2, -19.9], "spread": [5.3, 4.1, 3.4]}}}, "fastest_reaction_by_r²SCAN+rVV10_at_400_C": {"equation": "MoCl₅ → MoCl₄* + Cl*", "doubts": ["Some of these results are doubtful; see the notes after them."], "sort": "scission of its Mo–Cl bond", "bader_charge_of_the_gas's_atoms_at_its_end_e": -2.19, "reaction_energy_eV": {"r²SCAN+rVV10": -7.56, "rev-vdW-DF2": -6.98, "optB88-vdW": -6.85, "spread": "0.71 eV (9%)"}, "vibrations": "calculated", "notes_on_the_results": {"doubts": ["No barrier was found on the path to its product, so its rate is an upper limit."]}}, "log10_rate_of_the_fastest_reaction_per_site_per_second": {"r²SCAN+rVV10": [4.1, 4.1, 4.0], "rev-vdW-DF2": [4.1, 4.1, 4.0], "optB88-vdW": [4.1, 4.1, 4.0], "spread": [0.0, 0.0, 0.0]}, "notes_on_the_results": {"doubts": ["The search for poses also met a reacted state (MoCl₅ → MoCl₃* + Cl* + Cl*) at about -7.7 eV in r²SCAN+rVV10, below the bound molecule and every product on the surface that is given. No path to it is given, so the molecule may be held more firmly than these values and rates suggest."]}}, "H-terminated SiC": {"cell": "0.98 nm², 120 atoms before the gas, 1×1 k-points and 510 eV", "whole_molecule": {"held_by": "no bond or hydrogen bond, going by distances", "shortest_distances_Å": {"its Cl to the face's H": 2.92}, "bader_charge_of_the_bound_molecule_e": -0.03, "binding_energy_eV": {"r²SCAN+rVV10": -0.36, "rev-vdW-DF2": -0.35, "optB88-vdW": -0.49, "HSE06-D3(BJ)": -0.56, "spread": "0.21 eV (58%)"}, "vibrations": "calculated", "desorption": {"log10_rate_constant_per_second": {"r²SCAN+rVV10": ["at once", "at once", "at once"], "rev-vdW-DF2": ["at once", "at once", "at once"], "optB88-vdW": [12.9, "at once", "at once"], "HSE06-D3(BJ)": [12.2, 13.1, "at once"]}}}, "fastest_reaction_by_r²SCAN+rVV10_at_400_C": {"equation": "Si–H* + MoCl₅ → Si–Cl* + MoHCl₄", "sort": "a swap of its Cl for the hydrogen of the face's Si–H", "lengths_at_its_top_Å": {"Si–H, parting": 1.89, "Si–Cl, forming": 2.75, "Mo–H, forming": 1.9}, "barrier_eV": {"r²SCAN+rVV10": 1.48, "rev-vdW-DF2": 1.41, "optB88-vdW": 1.43, "HSE06-D3(BJ)": 1.29, "spread": "0.19 eV (13%)"}, "top_eV": {"r²SCAN+rVV10": 1.12, "rev-vdW-DF2": 1.06, "optB88-vdW": 0.94, "HSE06-D3(BJ)": 0.72, "spread": "0.40 eV (36%)"}, "reaction_energy_with_the_by_product_in_the_gas_eV": {"r²SCAN+rVV10": -0.32, "rev-vdW-DF2": -0.23, "optB88-vdW": -0.22, "HSE06-D3(BJ)": -0.52, "spread": "0.30 eV (94%)"}, "desorption_barrier_of_the_by_product_eV": {"r²SCAN+rVV10": 0.38, "rev-vdW-DF2": 0.34, "optB88-vdW": 0.48, "HSE06-D3(BJ)": 0.56, "spread": "0.22 eV (58%)"}, "vibrations": "calculated", "log10_prefactor_per_second_at_400_C": 11.9}, "log10_rate_of_the_fastest_reaction_per_site_per_second": {"r²SCAN+rVV10": [-11.8, -9.3, -7.7], "rev-vdW-DF2": [-11.3, -8.9, -7.3], "optB88-vdW": [-10.1, -8.0, -6.6], "HSE06-D3(BJ)": [-8.0, -6.3, -5.3], "spread": [3.8, 3.0, 2.4]}, "other_reactions": [{"equation": "Si–H* + MoCl₅ → Si–MoCl₄* + HCl", "doubts": ["Some of these results are doubtful; see the notes after them."], "r²SCAN+rVV10": {"reaction_energy_with_the_by_product_in_the_gas_eV": 1.62}, "notes_on_the_results": {"doubts": ["Its top is a constrained structure, and no saddle."]}}]}}, "inhibitor_on_the_clean_surfaces": {"Mo(110)": {"cell": "1.12 nm², 64 atoms before the gas, 3×3 k-points and 510 eV", "whole_molecule": {"held_by": "10 bonds between its C and the face's Mo and 1 bond between its N and the face's Mo", "shortest_distances_Å": {"its C to the face's Mo": 2.2, "its N to the face's Mo": 2.3}, "its_most_stretched_bond": "C–C, by 5%", "bader_charge_of_the_bound_molecule_e": -0.97, "binding_energy_eV": {"r²SCAN+rVV10": -3.47, "rev-vdW-DF2": -3.16, "optB88-vdW": -2.94, "spread": "0.53 eV (15%)"}, "vibrations": "calculated", "desorption": {"log10_prefactor_per_second_at_400_C": 18.8, "log10_rate_constant_per_second": {"r²SCAN+rVV10": [-14.3, -6.9, -2.2], "rev-vdW-DF2": [-11.3, -4.6, -0.3], "optB88-vdW": [-9.2, -2.9, 1.0], "spread": [5.1, 4.0, 3.2]}}}, "fastest_reaction_by_r²SCAN+rVV10_at_400_C": {"equation": "aniline → NHPh* + H*, by N–H scission", "doubts": ["Some of these results are doubtful; see the notes after them."], "sort": "scission of its N–H bond", "lengths_at_its_top_Å": {"N–H, parting": 1.4}, "bader_charge_of_the_gas's_atoms_at_its_end_e": -1.69, "barrier_eV": {"r²SCAN+rVV10": 0.92, "rev-vdW-DF2": 0.9, "optB88-vdW": 0.92, "spread": "0.02 eV (2%)"}, "top_eV": {"r²SCAN+rVV10": -2.55, "rev-vdW-DF2": -2.26, "optB88-vdW": -2.02, "spread": "0.53 eV (21%)"}, "reaction_energy_eV": {"r²SCAN+rVV10": -3.72, "rev-vdW-DF2": -3.34, "optB88-vdW": -3.16, "spread": "0.56 eV (15%)"}, "vibrations": "calculated", "log10_prefactor_per_second_at_400_C": 13.5, "notes_on_the_results": {"doubts": ["By r²SCAN+rVV10 at 400 °C its H could return within a second, so its rate holds only if that H is carried off.", "Its reaction energy is that of a lower form of the product, to which no way was calculated."]}}, "log10_rate_of_the_fastest_reaction_per_site_per_second": {"r²SCAN+rVV10": [5.3, 5.3, 5.3], "rev-vdW-DF2": [5.3, 5.3, 5.3], "optB88-vdW": [5.3, 5.3, 5.3], "spread": [0.0, 0.0, 0.0]}, "other_reactions": [{"equation": "aniline → C₆H₆N* + H*, by C–H scission", "r²SCAN+rVV10": {"reaction_energy_eV": -3.48}}]}, "H-terminated SiC": {"cell": "0.98 nm², 120 atoms before the gas, 1×1 k-points and 510 eV", "whole_molecule": {"held_by": "no bond or hydrogen bond, going by distances", "shortest_distances_Å": {"its C to the face's H": 2.81}, "bader_charge_of_the_bound_molecule_e": 0.01, "binding_energy_eV": {"r²SCAN+rVV10": -0.46, "rev-vdW-DF2": -0.43, "optB88-vdW": -0.57, "HSE06-D3(BJ)": -0.58, "ωB97M-V": -0.57, "spread": "0.15 eV (33%)"}, "vibrations": "calculated", "desorption": {"log10_rate_constant_per_second": {"r²SCAN+rVV10": [13.0, "at once", "at once"], "rev-vdW-DF2": ["at once", "at once", "at once"], "optB88-vdW": [11.9, 12.9, "at once"], "HSE06-D3(BJ)": [11.8, 12.8, "at once"], "ωB97M-V": [12.0, 12.9, "at once"]}}}, "fastest_reaction_by_r²SCAN+rVV10_at_400_C": {"equation": "Si–H* + aniline → Si–NHPh* + H₂", "sort": "coupling of its N–H with the face's Si–H, which frees H₂", "lengths_at_its_top_Å": {"Si–H, parting": 2.46, "N–H, parting": 1.15, "H–H, forming": 1.15, "N–Si, forming": 1.9}, "barrier_eV": {"r²SCAN+rVV10": 2.05, "rev-vdW-DF2": 2.02, "optB88-vdW": 2.15, "HSE06-D3(BJ)": 1.96, "ωB97M-V": 2.19, "spread": "0.23 eV (11%)"}, "top_eV": {"r²SCAN+rVV10": 1.59, "rev-vdW-DF2": 1.59, "optB88-vdW": 1.57, "HSE06-D3(BJ)": 1.38, "ωB97M-V": 1.62, "spread": "0.24 eV (15%)"}, "reaction_energy_with_the_by_product_in_the_gas_eV": {"r²SCAN+rVV10": -0.29, "rev-vdW-DF2": -0.27, "optB88-vdW": -0.39, "HSE06-D3(BJ)": -0.38, "ωB97M-V": -0.41, "spread": "0.14 eV (48%)"}, "desorption_barrier_of_the_by_product_eV": {"r²SCAN+rVV10": 0.05, "rev-vdW-DF2": 0.06, "optB88-vdW": 0.08, "HSE06-D3(BJ)": 0.07, "ωB97M-V": 0.06, "spread": "0.03 eV"}, "vibrations": "calculated", "log10_prefactor_per_second_at_400_C": 11.2}, "log10_rate_of_the_fastest_reaction_per_site_per_second": {"r²SCAN+rVV10": [-15.1, -11.7, -9.5], "rev-vdW-DF2": [-15.1, -11.7, -9.5], "optB88-vdW": [-14.9, -11.6, -9.4], "HSE06-D3(BJ)": [-13.0, -10.1, -8.2], "ωB97M-V": [-15.3, -11.9, -9.7], "spread": [2.3, 1.8, 1.5]}}}, "inhibitor_layers": {"Mo(110)": {"form": "a layer of C₆H₆N from aniline, held by N–Mo and C–Mo bonds (aniline → C₆H₆N* + ½ H₂)", "molecules_in_the_cell": 4, "molecules_per_nm2": 2.6, "height_Å": 2.8, "bonds_to_the_face": {"N–Mo": {"for_each_molecule": 2.2, "mean_Å": 2.29}, "C–Mo": {"for_each_molecule": 9.5, "mean_Å": 2.43}}, "share_of_the_face_hidden_from_above": 0.93, "widest_opening_from_above_Å": 1.1, "widest_opening_with_one_missing_Å": 4.7, "energy_of_adding_the_first_eV": {"r²SCAN+rVV10": -3.3, "rev-vdW-DF2": -3.06, "optB88-vdW": -2.84, "spread": "0.46 eV (14%)"}, "loss_by_H₂": {"equation": "C₆H₆N* + H₂ → aniline + H*", "doubts": ["Some of these results are doubtful; see the notes after them."], "top_eV": {"r²SCAN+rVV10": 1.12, "rev-vdW-DF2": 1.14, "optB88-vdW": 1.23, "spread": "0.11 eV (10%)"}, "note": "In r²SCAN+rVV10 its top is crossed far faster than this, and the rate is set by the escape of what leaves.", "reaction_energy_with_the_by_product_adsorbed_eV": {"r²SCAN+rVV10": -0.27, "rev-vdW-DF2": -0.11, "optB88-vdW": -0.04, "spread": "0.23 eV (85%)"}, "reaction_energy_with_the_by_product_in_the_gas_eV": {"r²SCAN+rVV10": 2.42, "rev-vdW-DF2": 2.2, "optB88-vdW": 2.02, "spread": "0.40 eV (17%)"}, "the_same_with_the_product_settled_to_a_lower_form_which_the_rates_do_not_use_eV": {"r²SCAN+rVV10": 2.03, "rev-vdW-DF2": 1.83, "optB88-vdW": 1.66, "spread": "0.37 eV (18%)"}, "vibrations": "calculated", "notes_on_the_results": {"doubts": ["A stretch of its way has no located saddle, and a higher one may lie there.", "One of its bonds parts where no saddle was located, so its saddle is that of another stage.", "The layer is crowded, in that its weakest molecule gains 0.5 eV less than a lone one in r²SCAN+rVV10. Any one molecule's loss can relieve that, so a fast loss may only thin the layer."]}}}, "H-terminated SiC": {"no_layer": "No layer was built, since by r²SCAN+rVV10 the whole molecule leaves within a second even at 100 °C, and no reaction that was found would leave a lasting product within an hour at 1 kPa and up to 400 °C."}}, "precursor_on_a_full_layer": {"Mo(110)": {"cell": "1.54 nm², with 140 atoms in the slab and its layer, 2×2 k-points and a cutoff of 510 eV", "doubts": ["Some of these results are doubtful; see the notes after them."], "whole_molecule": {"held_by": "the charge that it has traded with the surface, with hydrogen bonding of its Cl to an inhibitor's H", "shortest_distances_Å": {"its Cl to an inhibitor's H": 2.27}, "height_of_its_Mo_above_the_undisturbed_layer's_highest_heavy_atom_Å": 3.3, "bader_charge_of_the_bound_molecule_e": -0.88, "binding_energy_eV": {"r²SCAN+rVV10": -2.32, "rev-vdW-DF2": -1.84, "optB88-vdW": -2.09, "spread": "0.48 eV (21%)"}, "vibrations": "estimated", "desorption": {"log10_prefactor_per_second_at_400_C": 16.8, "log10_rate_constant_per_second": {"r²SCAN+rVV10": [-4.1, 0.6, 3.5], "rev-vdW-DF2": [0.5, 4.1, 6.4], "optB88-vdW": [-2.0, 2.3, 4.9], "spread": [4.6, 3.5, 2.9]}}}, "fastest_reaction_by_r²SCAN+rVV10_at_400_C": {"equation": "[C₆H₅N]H* + MoCl₅ → [C₆H₅N]MoCl₄* + HCl, where the inhibitor's group is in square brackets", "sort": "an attack at the inhibitor's own N–H", "lengths_at_its_top_Å": {"N–H, parting": 1.53, "H–Cl, forming": 1.43, "Mo–N, forming": 1.88}, "barrier_eV": {"r²SCAN+rVV10": 1.76, "rev-vdW-DF2": 1.5, "optB88-vdW": 1.49, "spread": "0.27 eV (15%)"}, "reaction_energy_with_the_by_product_in_the_gas_eV": {"r²SCAN+rVV10": -0.73, "rev-vdW-DF2": -0.54, "optB88-vdW": -0.74, "spread": "0.20 eV (27%)"}, "desorption_barrier_of_the_by_product_eV": {"r²SCAN+rVV10": 0.6, "rev-vdW-DF2": 0.57, "optB88-vdW": 0.63, "spread": "0.06 eV (10%)"}, "vibrations": "estimated", "log10_prefactor_per_second_at_400_C": 12.0}, "note_on_the_rates": "They take the molecule to wait as the bound ion, whose coverage isn't known. An empty site's rate, which is an upper limit, has a log10 of 2.3 at 400 °C in r²SCAN+rVV10.", "log10_rate_of_the_fastest_reaction_per_site_per_second": {"r²SCAN+rVV10": [-1.2, 1.1], "rev-vdW-DF2": [-2.4, 0.5, 0.4], "optB88-vdW": [-2.3, 0.9, 2.0]}, "notes_on_the_results": {"doubts": ["The bound precursor is partly or wholly an ion, with no bond to the face or the layer. Such ions repel, so this binding holds only for about one to a cell, and doesn't show that they would fill the sites. No hybrid checked that transfer of charge, which semilocal functionals tend to overstate."]}}}, "precursor_on_a_layer_with_one_molecule_missing": {"Mo(110)": {"cell": "1.54 nm², with 127 atoms in the slab and its layer, 2×2 k-points and a cutoff of 510 eV", "not_searched": ["No further reaction was searched, since in the learned potential the precursor reacts freely with the face itself."], "whole_molecule": {"held_by": "bonding of its Mo to the face's Mo and bonding of its Cl to the face's Mo", "shortest_distances_Å": {"its Cl to the face's Mo": 2.48, "its Mo to the face's Mo": 2.53}, "height_of_its_Mo_above_the_undisturbed_layer's_highest_heavy_atom_Å": -0.2, "bader_charge_of_the_bound_molecule_e": -2.05, "binding_energy_eV": {"r²SCAN+rVV10": -6.45, "rev-vdW-DF2": -5.9, "optB88-vdW": -5.85, "spread": "0.60 eV (9%)"}, "vibrations": "estimated", "desorption": {"log10_prefactor_per_second_at_400_C": 18.1, "log10_rate_constant_per_second": {"r²SCAN+rVV10": [-42.8, -29.2, -20.6], "rev-vdW-DF2": [-37.5, -25.1, -17.2], "optB88-vdW": [-37.0, -24.7, -16.9], "spread": [5.8, 4.5, 3.7]}}}, "fastest_reaction_by_r²SCAN+rVV10_at_400_C": {"equation": "MoCl₅ → MoCl₄* + Cl*", "doubts": ["Some of these results are doubtful; see the notes after them."], "sort": "scission of its Mo–Cl bond", "reaction_energy_eV": {"r²SCAN+rVV10": -6.49, "rev-vdW-DF2": -5.87, "optB88-vdW": -5.77, "spread": "0.72 eV (11%)"}, "vibrations": "from the clean face and estimated", "notes_on_the_results": {"doubts": ["No barrier was found on the path to its product, so its rate is an upper limit.", "That nothing hinders its way from the gas is the learned potential's finding alone."]}}, "log10_rate_of_the_fastest_reaction_per_site_per_second": {"r²SCAN+rVV10": [4.1, 4.1, 4.0], "rev-vdW-DF2": [4.1, 4.1, 4.0], "optB88-vdW": [4.1, 4.1, 4.0], "spread": [0.0, 0.0, 0.0]}}}, "comparison": {"about": "These are calculated steps on ideal slabs, and no forecast of whether or where a film grows, even where the methods agree. A rule that we built on such steps called 22 of 50 published cases of selective deposition rightly (44%), where always saying “no selectivity” gets 25. What follows comes from the same states as the rates above. The precursor's uptake is how often an empty site gains it for at least a second. Where the bound molecule stays that long, every collision is assumed to count, less any that a calculated saddle before that state turns back. Otherwise it's the collisions times the chance of its likeliest reaction that leaves its central atom there. It has a range where a product can fall back or carry that atom off, or where the whole molecule, if it ignored its neighbours, would fill most sites but leaves within a second, as the further step that uses that state up takes a second or no time. Where r²SCAN+rVV10 has a by-product leave within that second, its calculated exit is the further step, and gives no range. By our own criterion the inhibitor stays where a lone molecule takes the layer's form within 100 s at 100 Pa, and then can't return to the gas within a second. A form that loses an H to a metal, or an acidic one to a bare metallic nitride's N or a metal's adsorbed O (whose hop to the metal is assumed), stays instead unless it's over 0.2 eV uphill in free energy, with that H adsorbed or gone as H₂ at 0.1 Pa, and always where we lack the H's energy. The layer is then taken to be complete, unless heat removes one of its molecules, or takes one over the top of a scission on a metal (other than a β hydrogen's), within a second, which may only thin it, and the precursor then has no rate. Nor has it where a form that wouldn't last crosses such a top, or loses one of two fragments other than H, sooner than it returns to the gas. Otherwise, where no form stays the surface is taken to be clean, though a few molecules may still break there, and where only another form does, whose layer wasn't calculated, the precursor has no rate. A layer is full by our own cut-off on what a further molecule gains, and a missing molecule's site is as it was before the inhibitor came. Further bonds, cross-links and reactions of a molecule's leftover ligands are left out, and only a few sorts of loss were searched. A form that has given off a by-product is assumed not to return, though on a hydroxylated oxide it might, by taking a neighbouring OH's proton.", "the_inhibitor's_fate": {"Mo(110)": {"note": "These leave out its decomposition, which has no calculated rate.", "r²SCAN+rVV10": ["stays unless it decomposes", "stays unless it decomposes", "stays unless it decomposes"], "rev-vdW-DF2": ["stays unless it decomposes", "stays unless it decomposes", "stays unless it decomposes"], "optB88-vdW": ["stays unless it decomposes", "stays unless it decomposes", "stays unless it decomposes"]}, "H-terminated SiC": {"r²SCAN+rVV10": ["reacts too slowly to stay", "reacts too slowly to stay", "reacts too slowly to stay"], "rev-vdW-DF2": ["reacts too slowly to stay", "reacts too slowly to stay", "reacts too slowly to stay"], "optB88-vdW": ["reacts too slowly to stay", "reacts too slowly to stay", "reacts too slowly to stay"], "HSE06-D3(BJ)": ["reacts too slowly to stay", "reacts too slowly to stay", "reacts too slowly to stay"], "ωB97M-V": ["reacts too slowly to stay", "reacts too slowly to stay", "reacts too slowly to stay"]}}, "log10_of_the_precursor's_uptake_on_Mo(110)_over_that_on_H-terminated SiC": {"without the inhibitor": {"r²SCAN+rVV10": ["16.0 to 20.3", "13.4 to 16.8", "11.8 to 14.5"], "rev-vdW-DF2": ["15.4 to 21.9", "13.0 to 18.0", "11.4 to 15.5"], "optB88-vdW": ["14.3 to 20.4", "12.1 to 16.9", "10.7 to 14.6"], "spread": [1.7, 1.3, 1.1]}}, "at_400_C": {"the inhibitor": "By r²SCAN+rVV10, on Mo(110) the inhibitor stays unless it decomposes, and on H-terminated SiC it reacts too slowly to stay. On Mo(110) no rate is given for the layer's loss by heat. The film's own surface is like Mo(110), so in this model further doses of the inhibitor would fare on the film as they do there.", "without the inhibitor": "By r²SCAN+rVV10, on Mo(110) the precursor binds by 6.8 eV and stays, and is assumed to be taken up at every collision, which is an upper limit, as any barrier on its way in is left out. On H-terminated SiC the precursor is taken up by reacting (Si–H* + MoCl₅ → Si–MoCl₄* + HCl), at under 10^-10 s⁻¹, or at about 10^-9 s⁻¹ if the product of another path (Si–H* + MoCl₅ → Si–Cl* + MoHCl₄), which can fall back or desorb, is used up at once. On H-terminated SiC the top is no saddle, so the rate is rough. Its calculated uptake is at least tenfold faster on Mo(110) by all 3 methods."}}, "run_times": {"about": "Measured hours of all the calculations that this pair draws on, most of which other records share. A card is a GPU.", "programs": ["dft", "dft", "PET-MAD-S 1.6.0", "simple-dftd3 1.7"], "r²SCAN+rVV10": {"core_hours": 1008.35, "card_hours": 0.94}, "rev-vdW-DF2": {"core_hours": 100.63}, "optB88-vdW": {"core_hours": 101.98}, "HSE06-D3(BJ)": {"core_hours": 23.59}, "ωB97M-V": {"core_hours": 16.31}, "searches, and other runs": {"core_hours": 365.1, "card_hours": 0.18}}}